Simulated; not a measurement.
{"formula": "FeAlB", "space_group": "Pmma", "property": "plasma frequency and Fermi velocity", "method": {"name": "r²SCAN", "program": "The DFT code and BoltzTraP2 26.3.1", "known_error": "In our tests on 28 metals, its plasma frequencies missed the measured ones by 13% in the median and were mostly too high, most of all in the magnets Fe and FeSn, at 1.7 and 2.6 times the measured."}, "notes": ["BoltzTraP2 interpolated the bands from 216 irreducible k-points. The sums over the Fermi surface are at 300 K, without spin–orbit coupling. The plasma frequency is Drude's, unscreened. All electrons are taken to have one mean free path λ, which isn't calculated. Correlations that make electrons heavier are left out.", "These are the figures of the magnetic order that is given, and can change much with that order.", "The remaining notes are on the crystal's structure and ground state.", "r²SCAN puts the magnetic metals Cr, Fe and Co too low in energy beside many of their compounds, so one that has been made can seem unstable, most of all where that element is among its competing phases.", "r²SCAN can give a metal moments that are too large, or that the real one lacks, and can choose the wrong order."], "structure": {"cell": {"a": 9.947, "b": 3.045, "c": 5.765}, "sites": [["Fe", "2e", 0.25, 0, 0.184], ["Fe", "4i", 0.1201, 0, 0.5727], ["Al", "2f", 0.25, 0.5, 0.8455], ["Al", "4j", 0.0522, 0.5, 0.2408], ["B", "2f", 0.25, 0.5, 0.4432], ["B", "4i", 0.0814, 0, 0.9455]], "relaxed_in": "r²SCAN", "starting_structure": "a calculated one from the Alexandria database"}, "values": {"plasma_frequency_eV": 2.91, "rms_fermi_velocity_1e5_m_per_s": 3.14, "resistivity_times_mean_free_path_1e-16_ohm_m2": 19.5, "lowest_plasma_frequency_eV": 2.26, "highest_plasma_frequency_eV": 3.57, "resistivity_times_mean_free_path_along_best_axis_1e-16_ohm_m2": 14.0, "resistivity_times_mean_free_path_along_worst_axis_1e-16_ohm_m2": 30.1, "spin_polarisation_of_current_percent": 10}, "ground_state": {"method": "r²SCAN", "program": "dft", "energy_above_hull_meV_per_atom": 135, "magnetic_order": "ferrimagnetic"}, "notes_on_the_results": {"notes": ["The plasma frequency is 3.57 eV along b, 2.73 along a and 2.26 along c, with a root mean square of 2.91.", "The resistivity times λ is 14.0 × 10⁻¹⁶ Ω m² along b, 20.5 along a and 30.1 along c, with a harmonic mean of 19.5.", "The mean plasma frequency is 2.16 eV for the majority spin and 1.95 eV for the minority spin, which add in squares. In these sums the two spins have 0.13 and 0.19 states per eV and atom, with root-mean-square velocities of 3.65 and 2.73 × 10⁵ m/s. With one relaxation time, the current's spin polarisation is 10%, in favour of the majority spin."]}, "run_times": {"this_property": ["r²SCAN single point with band energies, 3 runs (18 atoms, 504 k-points, spin-polarised): from 30 s (bands at 91 k-points) to 41 s (bands at 320 k-points) on 16 vCPUs (AMD EPYC), summing to 1.7 min.", "BoltzTraP2, band interpolation and Boltzmann transport, 2 runs (18 atoms, 15 bands): 4 s (91 irreducible k-points) and 5 s (216 irreducible k-points) on 4 vCPUs (Intel Xeon).", "Together these used 28 vCPU-minutes."]}}